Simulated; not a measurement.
{"formula": "MoSe2", "space_group": "P6_3/mmc", "property": "vacancy", "of": {"defect": "Se vacancy", "charge": 0}, "method": {"name": "r²SCAN+rVV10 supercell, relaxed in a fixed cell", "program": "dft", "known_error": "In 25 pure metals the vacancy's energy was 0.3 eV from the measured one on average and up to 1.1 eV off, and five vacancies other than O's in compounds with a gap were 0.2 to 1.1 eV too low; no alloy or metallic compound was checked, and of magnetic compounds only two oxides, whose O vacancies were 0.3 and 0.9 eV too high."}, "notes": ["It is in a supercell of 72 atoms that repeats every 11.5 Å.", "In the compound the chemical potential of Se is at most its element's, and wherever it is lower, the vacancy costs less by as much.", "Only the neutral defect was calculated, though in a crystal with a gap a charged one may cost less.", "The remaining notes are on the crystal's structure and ground state.", "A real form can lie above another if it is made at high pressure or temperature. DFT can also misrank two forms, as r²SCAN puts rutile above anatase, and hcp Co above bcc."], "caution": "The crystal's structure or ground state is in some doubt; see the notes after the results.", "structure": {"cell": {"a": 3.309, "c": 13.224}, "sites": [["Mo", "2b", 0, 0, 0.25], ["Se", "4f", "1/3", "2/3", 0.1248]], "relaxed_in": "r²SCAN+rVV10", "starting_structure": "a calculated one from the Materials Project"}, "values": {"formation_energy_with_its_atom_put_in_its_element_eV": 2.99, "the_same_with_no_atom_moved_eV": 3.22, "element_as": "trigonal Se (space group P3_121)", "change_of_net_moment_muB": 0.0}, "ground_state": {"method": "r²SCAN+rVV10", "program": "dft", "energy_above_hull_meV_per_atom": 6, "magnetic_order": "none"}, "notes_on_the_results": {"notes": ["Relaxing moves the nearest atoms: 3 Mo by 0.04 Å inwards on average.", "The crystal's gap in r²SCAN+rVV10 is 1.06 eV, and the vacancy leaves 4.0 empty states in it, about 0.8 eV above the valence band. Its filled levels lie in the valence band or near it, so any electrons that it frees lie that low, which doesn't rule out a deep donor.", "A learned potential (PET-OMat) gave DFT its first guess, and found no other low minimum by pushing the atoms around this vacancy.", "The remaining notes are on the crystal's structure and ground state.", "The crystal lies 6 meV per atom above another structure of this formula, one from the Materials Project in space group R3m.", "At its size, the gap in r²SCAN+rVV10 is typically 20 to 40% too narrow, by our tests, and can be under half the real one."]}, "run_times": {"this_property": ["The learned potential PET-OMat, relaxations of a supercell with a vacancy (71 atoms, 1 defect position): 29 s on 16 vCPUs (Intel Xeon).", "r²SCAN+rVV10 relaxation in a fixed cell, 2 runs (2×2×2 k-mesh): 55 s (72 atoms, 5 steps) and 61 s (71 atoms, 6 steps) on 16 vCPUs (AMD EPYC).", "r²SCAN+rVV10 single point, 4 runs (71 atoms): from 33 s (2×2×2 k-mesh) to 56 s (2×2×2 k-mesh, spin-polarised) on 16 vCPUs (AMD EPYC), summing to 3.1 min.", "r²SCAN+rVV10 single point, 2 runs (6 atoms): 5 s (96 k-points) and 7 s (216 k-points) on 4 vCPUs (AMD EPYC).", "Together these used 89 vCPU-minutes.", "Its runs, timed or not, include those on the perfect crystal, but not any shared ones behind its element's energy."]}}